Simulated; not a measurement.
{"formula": "FeCr2S4", "space_group": "Fd-3m", "property": "sound speeds, the Debye temperature, and rough estimates of the thermal conductivity", "method": {"name": "Christoffel's equation for sound, starting from the crystal as relaxed in optB86b-vdW", "program": "VASP 6.6.1", "run_in": "optB86b-vdW", "by_quantity": ["Debye temperature, longitudinal speed of sound, transverse speed of sound: optB86b-vdW, from the elastic constants"], "in_general": "The elastic constants, from strained cells in the ground state's own method, give the speeds and the Debye temperature. Cahill's model gives the conductivity of a glass, and Slack's formula a rough one for the crystal, with no scattering calculated and the anharmonicity guessed from Poisson's ratio. In our test on 51 measured crystals, with r²SCAN's elastic constants, Slack's was typically off by a factor of 2.6, either way. The ground state's own program gives the stresses. Our own scripts fit the elastic constants to them, and apply the published formulas.", "caveats": ["The ground state's runs didn't search the filling of the open d or f shell, so a state of lower energy, perhaps with a gap, may have been missed."]}, "values": {"longitudinal_sound_speed_of_a_polycrystal_in_km/s": 5.84, "shear_sound_speed_of_a_polycrystal_in_km/s": 3.12, "Debye_mean_of_the_sound_speeds_in_km/s": 3.48, "highest_sound_speed_in_any_direction_in_km/s": 5.89, "lowest_sound_speed_in_any_direction_in_km/s": 3.01, "acoustic_impedance_of_a_polycrystal_in_MRayl": 23.6, "Debye_temperature_from_the_elastic_constants_in_K": 403, "least_lattice_thermal_conductivity_at_300_K_by_Cahill's_model_in_W/(m_K)": 0.9, "lattice_thermal_conductivity_at_300_K_by_Slack's_formula_in_W/(m_K)": null}, "structure": {"origin_choice": 2, "cell": {"a": 9.826}, "sites": [["Fe", "8a", 0.125, 0.125, 0.125], ["Cr", "16d", 0.5, 0.5, 0.5], ["S", "32e", 0.2574, 0.2574, 0.2574]], "relaxed_in": "optB86b-vdW", "starting_structure": "a measured one from the Crystallography Open Database"}, "notes_on_the_results": {"notes": ["Sound, from the elastic constants by VASP's optB86b-vdW: in a polycrystal 5.84 km/s lengthwise and 3.12 in shear, from a bulk modulus of 85.4 GPa, a shear modulus of 39.2 GPa and a density of 4.03 g/cm³. Its acoustic impedance is 23.6 MRayl.", "The three waves' speeds in km/s are 5.77, 3.19 and 3.19 along a. Over all directions they range from 3.01 to 5.89.", "Debye temperature: 403 K, from a mean speed of 3.48 km/s, which is over the single crystal's directions and weights the slowest waves most.", "Cahill's model gives 0.90 W/(m K) at 300 K for the conductivity that its lattice would have as a glass, which is roughly the least that it could have.", "In optB86b-vdW it is a metal, whose electrons carry and scatter heat, so Slack's estimate is left out."]}, "run_times": {"this_calculation": ["The learned potential PET-OMat, finite-difference Hessian to precondition DFT's relaxation, 3 runs (14 atoms): 8 to 9 s each on 4 vCPUs (AMD EPYC), summing to 26 s.", "VASP, optB86b-vdW relaxation in a fixed cell for the elastic constants, 3 runs (14 atoms, 9×9×9 k-mesh, spin-polarised): from 12 min (3 steps) to 2.0 h (5 steps) on 16 vCPUs, summing to 3.3 h.", "Together these used 53 vCPU-hours."]}}